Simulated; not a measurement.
{"material": "amorphous Mg₃₉Al₃₇Hf₂₄ oxide", "nominal_atomic_percent": {"Al": 15.26, "Hf": 9.9, "Mg": 16.08, "O": 58.76}, "how_its_cells_were_made": "The learned potential PET-MAD-S 1.6 cooled 6 melts of about 102 atoms (starting temperature 3600 to 4400 K) at 79 to 98 K/ps, with its pressure corrected to DFT's, to 45% of their starting temperature, and then to 300 K in a few ps. VASP, in r²SCAN+rVV10 without spin, then relaxed each glass's atoms and volume at 0 K. Springs kept the hot anions from pairing. So fast a quench leaves more disorder than a real glass has, and the composition may really crystallise or unmix.", "cell": "Number 4 of 6. One cell's values scatter about the glass's.", "atoms_in_the_cell": {"Al": 16, "Hf": 10, "Mg": 17, "O": 61}, "structure": {"method": "A learned potential's quench, last relaxed in r²SCAN+rVV10 by our DFT code.", "cubic_cell_side_angstrom": 10.508, "positions_angstrom": {"Al": [[6.54, 7.81, 2.92], [4.99, 3.86, 6.78], [6.77, 1.65, 5.53], [0.69, 7.22, 9.82], [2.57, 9.02, 5.42], [7.84, 3.4, 7.78], [0.15, 7.62, 6.83], [1.44, 2.87, 3.27], [4.69, 0.78, 9.86], [2.47, 4.68, 0.75], [3.09, 9.26, 0.2], [3.96, 3.31, 3.47], [1.37, 10.09, 2.82], [9.44, 4.17, 3.42], [4.27, 10.49, 2.69], [3.27, 5.55, 8.61]], "Hf": [[1.71, 5.89, 4.72], [5.42, 6.44, 0.52], [5.0, 8.68, 8.29], [7.66, 0.7, 10.28], [9.42, 1.26, 2.66], [6.51, 2.69, 2.24], [10.26, 2.64, 9.68], [10.22, 1.37, 6.12], [8.28, 5.37, 0.66], [7.82, 6.21, 5.68]], "Mg": [[5.26, 3.46, 9.93], [8.26, 7.84, 9.09], [9.9, 8.77, 4.15], [5.26, 9.04, 5.05], [6.36, 5.88, 7.99], [7.31, 10.31, 3.66], [3.44, 1.25, 5.58], [3.08, 7.38, 2.65], [1.73, 10.16, 8.13], [2.45, 1.87, 0.55], [10.32, 5.14, 8.02], [2.25, 2.55, 8.14], [0.3, 6.3, 2.11], [8.1, 9.45, 6.55], [5.06, 5.77, 4.29], [8.79, 8.47, 1.43], [0.05, 10.15, 0.03]], "O": [[5.15, 2.31, 5.97], [1.18, 9.75, 4.5], [1.44, 3.53, 10.4], [3.55, 10.01, 9.05], [8.65, 3.18, 2.09], [2.08, 6.26, 1.35], [7.16, 7.2, 1.38], [3.37, 4.87, 4.3], [9.89, 7.05, 0.5], [7.62, 0.56, 1.82], [4.44, 8.1, 10.47], [0.76, 4.58, 3.3], [8.66, 9.43, 10.16], [4.56, 6.67, 8.28], [1.81, 1.14, 6.74], [10.31, 9.73, 2.05], [8.14, 8.56, 3.26], [9.59, 1.3, 0.52], [0.67, 7.24, 3.72], [10.27, 2.56, 4.1], [9.5, 4.54, 9.83], [1.21, 1.33, 2.29], [5.99, 1.85, 0.3], [6.92, 8.06, 7.57], [1.53, 8.65, 6.85], [8.28, 5.14, 7.42], [5.58, 4.05, 3.33], [10.03, 7.32, 8.44], [9.27, 0.22, 4.48], [5.63, 9.37, 2.98], [3.39, 4.19, 7.48], [3.67, 10.21, 4.41], [3.78, 2.21, 9.43], [6.12, 3.8, 8.2], [5.89, 5.24, 6.09], [1.17, 1.04, 9.54], [8.14, 2.29, 6.45], [7.06, 6.38, 9.7], [6.44, 4.44, 0.82], [8.57, 4.79, 4.77], [9.66, 10.46, 7.26], [4.11, 9.1, 6.61], [2.66, 2.48, 4.4], [2.87, 3.43, 1.98], [3.11, 7.45, 4.67], [4.79, 1.69, 2.89], [9.18, 7.85, 5.86], [6.66, 10.37, 5.58], [1.64, 5.95, 9.07], [2.7, 9.19, 2.07], [8.24, 2.27, 9.1], [3.84, 0.32, 0.88], [0.11, 3.02, 7.69], [9.06, 5.61, 2.43], [3.96, 5.0, 10.25], [0.67, 5.95, 6.4], [6.09, 10.33, 9.19], [7.34, 1.86, 3.9], [4.94, 6.76, 2.44], [6.35, 7.27, 4.62], [1.45, 8.8, 10.06]]}}, "density": {"method": "The volume that VASP's r²SCAN+rVV10 gave after the learned potential's quench.", "known_error": "It was 4% from the measured density (root mean square) in 45 oxide glasses and dense films.", "g_per_cm3": 5.16}, "thermal_conductivity": {"method": "Calculated by the harmonic theory of Allen and Feldman, in r²SCAN+rVV10 without spin, by our plane-wave PAW DFT code. That relaxed the cell's atoms again at its volume, to 0.003 eV/Å, and found its force constants by perturbation theory, at 500 eV and Γ. They were interpolated to 4×4×4 wavevectors, with the long-ranged forces of the Born charges. A mode's diffusivity sums its couplings to the others by the heat flux, and we gave that sum's delta function a Gaussian's standard deviation of 1.3 meV, which is four spacings of the lower half of the modes. The modes have Bose–Einstein statistics, and the structure is frozen at every temperature. Anharmonicity, the long free paths of sound waves, any electrons' heat and a film's interfaces are left out.", "known_error": "It usually reads low, and it failed its check on films. For about 55 bulk oxide glasses at room temperature, it gave a median 0.8 of the measured value, and 0.65 to 1.1 for eight in ten. About a quarter of those were measured as diffusivities, which we multiplied by our own heat capacities. For 19 oxide and nitride films the median was 0.8 too, but that range was 0.5 to 1.6, and it predicted the changes between one laboratory's films no better than assuming none. In–Zn and In–Ga–Zn oxides read 0.45 to 0.75, and no oxide of Hf or Zr could be checked. Other temperatures are nearly unchecked, and the cold values can be much lower still, as Si₃N₄'s was at 100 K.", "at_300_k_w_per_m_k": 1.12, "along_x_y_and_z_at_300_k_w_per_m_k": [1.13, 1.12, 1.11], "by_temperature_w_per_m_k": {"100 K": 0.433, "150 K": 0.686, "200 K": 0.879, "250 K": 1.02, "300 K": 1.12, "400 K": 1.24, "500 K": 1.31, "600 K": 1.36}}, "dielectric_response": {"method": "Perturbation theory in r²SCAN+rVV10 by our DFT code, on a shifted 2×2×2 mesh, with the ions' part from the harmonic modes at Γ. One soft mode can dominate that part in a cell.", "known_error": "These weren't themselves checked against measurements. In 356 oxide cells both constants were a median 2% above those of a method in VASP, whose static constant erred by about 25% against measured oxides. That one was 1.6 to 1.8 times too high for five of nine films with much La or Zr, and only 0.4 to 0.6 of the four highest measured constants, those of Nb₂O₅, SrTa₂O₆, LaLuO₃ and a bismuth borate.", "electronic_dielectric_constant": 3.29, "static_dielectric_constant": 12.2, "mean_born_charges_e": {"Al": 2.81, "Hf": 4.44, "Mg": 2.05, "O": -2.04}}, "run_times": ["r²SCAN+rVV10 relaxation, perturbation theory with a field and Allen–Feldman sums in our DFT code (104 atoms): 580 s on 16 vCPUs (AMD EPYC)."]}